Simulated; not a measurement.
{"formula": "Ca4P6O19", "space_group": "P-1", "property": "point defect", "of": {"defect": "Ca vacancy", "site": ["Ca", "2i", 0.1878, 0.0094, 0.6348]}, "method": {"name": "r²SCAN supercell at one k-point, searched from several starting structures in PBEsol, corrected for its size, and set against HSE06's band edges", "program": "VASP 6.6.1, with our DFT code for the band edges and the permittivity, and pydefect 0.10.1 for the correction", "known_error": "This sort of defect wasn't checked systematically, but donors' levels deeper than 0.1 eV were 0.4 eV from measured ones on average, and anion vacancies' 0.6 eV, and localised holes were up to 0.8 eV too deep; formation energies were 0.5 eV off for Schottky and Frenkel pairs, nearly all in halides, and a like calculation of neutral oxygen vacancies was 0.8 eV off."}, "notes": ["The remaining notes are on the crystal's structure and ground state.", "The gap in r²SCAN is typically 20 to 30% too narrow, by our tests."], "caution": "Some of these results are doubtful; see the notes after them.", "structure": {"cell": {"a": 6.872, "b": 9.173, "c": 12.82, "alpha": 109.59, "beta": 99.91, "gamma": 91.63}, "sites": [["Ca", "2i", 0.0264, 0.1837, 0.1478], ["Ca", "2i", 0.0986, 0.6484, 0.3338], ["Ca", "2i", 0.1878, 0.0094, 0.6348], ["Ca", "2i", 0.3537, 0.8716, 0.1223], ["P", "2i", 0.125, 0.1875, 0.88], ["P", "2i", 0.2049, 0.6307, 0.6212], ["P", "2i", 0.2728, 0.0526, 0.3754], ["P", "2i", 0.2857, 0.4621, 0.0923], ["P", "2i", 0.3733, 0.3314, 0.5833], ["P", "2i", 0.465, 0.759, 0.8496], ["O", "2i", 0.0023, 0.1172, 0.9436], ["O", "2i", 0.0061, 0.7753, 0.2126], ["O", "2i", 0.0496, 0.5941, 0.6795], ["O", "2i", 0.1113, 0.0958, 0.2973], ["O", "2i", 0.1286, 0.4324, 0.1523], ["O", "2i", 0.1601, 0.7245, 0.5462], ["O", "2i", 0.1792, 0.9681, 0.4417], ["O", "2i", 0.2197, 0.2677, 0.6307], ["O", "2i", 0.2404, 0.35, 0.9652], ["O", "2i", 0.2891, 0.0892, 0.8369], ["O", "2i", 0.2887, 0.477, 0.5504], ["O", "2i", 0.3066, 0.8138, 0.9163], ["O", "2i", 0.3355, 0.6204, 0.0943], ["O", "2i", 0.3502, 0.1336, 0.1202], ["O", "2i", 0.3892, 0.2156, 0.4635], ["O", "2i", 0.3902, 0.7255, 0.7181], ["O", "2i", 0.4241, 0.6185, 0.3492], ["O", "2i", 0.4378, 0.9725, 0.3201], ["O", "2i", 0.4901, 0.4047, 0.1422]], "relaxed_in": "r²SCAN", "starting_structure": "a calculated one from the Materials Project"}, "values": {"host_band_gap_eV": 7.43, "stable_charges": [0, -1, -2], "further_charges_may_be_stable": true, "transition_levels": [{"charges": "0/-1", "above_valence_band_eV": null, "below_conduction_band_eV": null}, {"charges": "-1/-2", "above_valence_band_eV": 2.54, "below_conduction_band_eV": 4.9, "kind": "hole localised at the defect"}], "formation_energy_with_fermi_level_at_valence_band_top_eV": {"0": 4.25, "-1": 4.72, "-2": 7.26}, "formation_energy_with_fermi_level_in_mid_gap_eV": -0.18, "growth_for_these_energies": {"favours_the_defect": "most", "chemical_potentials_from_elements_at_0_K_eV": {"Ca": -7.45}, "in_equilibrium_with": ["O₂ gas at 1000 K and 1 bar", "solid Ca₂P₂O₇", "solid CaP₂O₆"]}, "opposite_growth": {"chemical_potentials_from_elements_at_0_K_eV": {"Ca": -5.36}, "in_equilibrium_with": ["elemental P", "solid Ca₂P₂O₇", "solid CaP₂O₆"], "adds_to_formation_energy_eV": 2.09}, "unpaired_electrons": {"0": 0, "-1": 1, "-2": 0}, "capture_of_a_carrier": {"charge_before": -1, "captures": "electron", "zero_phonon_line_eV": 4.9, "relaxation_energy_eV": 1.92, "mean_phonon_energy_meV": 81, "huang_rhys_factor": 23.7, "classical_barrier_to_nonradiative_capture_eV": 1.15, "emission_peak_if_radiative_eV": 2.98, "emission_width_at_300_K_eV": 0.97}}, "ground_state": {"method": "r²SCAN", "program": "our DFT code", "energy_above_hull_meV_per_atom": 1, "magnetic_order": "none"}, "notes_on_the_results": {"notes": ["Charges from +2 to −2 were calculated, in a supercell of 116 atoms whose images lie 11.3 Å apart. There, at one mean-value k-point, away from Γ, VASP relaxed 59 defect structures with PBEsol, and then, with r²SCAN, the best at each charge that the defect held. A relaxation stops, often at its first step in the second functional, once it is predicted to gain under 4 meV more in the first or 8 meV in the second, and that gain is counted. One that runs out of steps may have up to 50 meV left. The size correction (after Kumagai and Oba) uses a static permittivity of 6.1 to 10.7 by axis. Of three sites it is on the one that is lowest at a charge of −2, by 0.28 and 0.94 eV in PBEsol. Its other charges were started only there, and on another site its levels may differ. Of the four sites that Ca has, only three were calculated.", "Aligned by the mean electrostatic potential, HSE06's valence-band top lies 0.83 eV below r²SCAN's, and its conduction-band bottom 0.35 eV above r²SCAN's, whose gap is 6.26 eV with the supercell's settings. Unless it is said below, a deep level stays put while those edges move, so its depth changes by that edge's shift.", "The level (0/−1) isn't settled, since if the localised hole comes out too deep, it comes out too near the valence band. The crossing (0/−2) doesn't depend on that, and lies 1.50 eV above the valence-band top. At the level (−1/−2) the hole is localised on a pair of O that were 2.77 Å apart. Its energy is taken from the orbital that it empties, in the distorted cell with that orbital filled, since r²SCAN would spread it out, and moves with the valence-band top from r²SCAN to HSE06.", "At a charge of −2, its 8 nearest O (at first 2.37 to 2.82 Å away) move by 0.1 to 0.3 Å outwards. At a charge of 0, its 8 nearest O (at first 2.37 to 2.82 Å away) move by up to 0.5 Å outwards and 0.4 Å inwards, and two O have formed a bond of 1.51 Å. At a charge of −1 the defect has the localised hole. It is shared by two O, which close from 2.77 to 2.22 Å and hold 45% of its orbital each.", "At a charge of −1 the defect can capture an electron from the conduction-band bottom, which frees 4.90 eV. The atoms then move, by 4.0 amu^½ Å in mass-weighted distance, and give 1.92 eV to phonons, so the emission peaks at 2.98 eV. Of that relaxation, 0.39 eV is the correction for the cell's size, mostly for the ions' polarisation beyond it. The motion and its forces are only those within the cell. By the forces that set off that motion, the phonons' mean energy is 81 meV, and so the Huang–Rhys factor is 24. That makes the band 0.93 eV wide at half its height in the cold, and 0.97 eV at 300 K. The two states' parabolas cross 1.2 eV up, which is the classical barrier to capture without light. Any error in HSE06's gap passes into these energies. Stiff modes rule the phonons' mean energy, so the Huang–Rhys factor is a lower bound. The electron is taken from its band's edge, though by this method it first traps itself in this crystal, by 2.26 eV, which would lower the zero-phonon line by as much. In our tests in GaN, this method's emission peaks were 0.15 to 0.9 eV too low.", "At a charge of +2 and 0 at least one starting structure didn't settle, or rearranged the whole cell, and is left out. At a charge of 0 or above, the vacancy's holes can bond the anions around it in many ways. So further starting structures brought those anions together, or moved one towards the empty site. The most promising new structures, if any, were also relaxed in r²SCAN, and count where it finds them clearly lower. A still lower one isn't ruled out. At a charge of +1, r²SCAN's own state would be stable. It is left out, since this method can't put a further hole's energy on the same footing as the trapped first one's, so the defect may well turn positive.", "These further numbers aren't settled. A state at a charge of +1 isn't counted, since this method can't put a further, loosely held hole on the same footing as the trapped first one. If it is counted, then by r²SCAN's own states, at +2, +1, 0, −1 and −2, without the trapped one, (+1/0) lies 0.22 eV above the valence-band top.", "By this method a hole also traps itself in the perfect crystal, by 1.32 eV, so no more than the rest of its depth binds it to the defect.", "These numbers aren't settled, and are only for information. Counted from the valence-band top, the runs put the level (0/−1) at 0.47 eV.", "O₂ is taken as no richer than at 1000 K and 1 bar, and all else is at 0 K. With the Fermi level less than 3.81 eV below the conduction-band bottom its energy is below zero, so it would form until it had pushed the Fermi level back.", "The charge −1 may not be stable, since its hole moves with a band edge that may lie far beyond HSE06's. HSE06 often makes so wide a gap too narrow, by a few tenths of an eV or, in the widest, by over 2 eV, so levels may lie further from one edge or both than is given, and one just inside the true gap may be missed. The edges' error also passes into the formation energies of charged states, and of those with a shallow or localised carrier."]}, "run_times": {"this_property": ["Our DFT code, r²SCAN single point (58 atoms, 18 k-points): 13 s on 16 vCPUs (AMD EPYC).", "Our DFT code, HSE06 single point with band energies (58 atoms, 12 k-points, bands at 1 k-point): 4.4 min on 32 vCPUs (AMD EPYC).", "Our DFT code, r²SCAN single point with band energies (58 atoms, 36 k-points, bands at 4 k-points): 26 s on 16 vCPUs (AMD EPYC).", "Our DFT code, r²SCAN DFPT Γ-point phonons, permittivity and Born charges with their ground state (58 atoms, 18 k-points, further k-points of its own for the field's response): 5.6 min on 16 vCPUs (AMD EPYC).", "pydefect, finite-size charge corrections, 49 runs: 2 to 4 s each on 4 vCPUs (AMD EPYC), summing to 2.3 min.", "Its runs, timed or not, include those on the perfect crystal, and any on an element, but not those behind its hull of competing phases."]}}